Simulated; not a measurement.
{"formula": "VO(TeO3)", "space_group": "P2_1/c", "property": "vacancy", "of": {"defect": "O vacancy", "site": ["O", "4e", 0.2391, 0.548, 0.5142], "charge": 0}, "method": {"name": "r²SCAN+U (U = 1 eV on V) supercell, relaxed in a fixed cell", "program": "dft", "known_error": ""}, "notes": ["It is in a ferromagnetic supercell of 96 atoms that repeats every 10.2 Å.", "With a U, the energy of elemental O has a shift that is fitted to measured formation enthalpies.", "In the compound the chemical potential of O is at most its element's, and wherever it is lower, the vacancy costs less by as much.", "Only the neutral defect was calculated, though in a crystal with a gap a charged one may cost less.", "An element's sites are numbered in the order in which the structure lists them.", "The values leave out spin–orbit coupling.", "The remaining notes are on the crystal's structure and ground state.", "r²SCAN+U can choose the wrong magnetic order, or give one to a crystal that really has none.", "A U can give moments to a compound with one d electron that really has none, as it does the metal SrVO₃, and VO₂, whose ions really pair."], "values": {"formation_energy_with_its_atom_put_in_its_element_eV": 3.33, "element_as": "O₂'s fitted energy", "change_of_net_moment_muB": 2.0}, "structure": {"cell": {"a": 5.114, "b": 4.944, "c": 12.675, "beta": 106}, "sites": [["V", "4e", 0.1182, 0.2237, 0.067], ["Te", "4e", 0.3223, 0.195, 0.3341], ["O", "4e", 0.0723, 0.0769, 0.2019], ["O", "4e", 0.126, 0.0491, 0.4304], ["O", "4e", 0.2391, 0.548, 0.5142], ["O", "4e", 0.4456, 0.1121, 0.6597]], "relaxed_in": "r²SCAN+U (U = 1 eV on V)", "starting_structure": "a calculated one from the Materials Project"}, "ground_state": {"method": "r²SCAN+U", "program": "dft", "energy_above_hull_meV_per_atom": 0, "magnetic_order": "ferromagnetic"}, "notes_on_the_results": {"notes": ["Of the sites that DFT relaxed, the cheapest is O3.", "Relaxing moves the nearest atoms: 2 V by 0.24 Å outwards.", "The crystal's gap in r²SCAN+U is 1.33 eV, and the vacancy leaves 2.0 electrons in it, about 0.7 eV above the valence band. Further filled levels lie up to about 0.3 eV above the valence band.", "Taken as a simple anion's, the vacancy frees two electrons. A U can hold them on single atoms, so relaxations were started with them on chosen atoms, and with none chosen. In the lowest, they go mainly to 1 V at 1.7 Å and 1 V at 2.0 Å from the empty site. The moment within those atoms' spheres is 1.3 to 1.5 μB, against 0.8 in the crystal. Every start ended in that state. Other placements may be lower.", "A learned potential (PET-OMat) gave DFT its first guesses, and found no other low minimum by pushing the atoms around this vacancy. Also relaxed: O1, 0.30 eV higher (its largest move is Te's 0.23 Å). Further sites were relaxed only with that potential, which puts O4 and O2 higher, though it can misrank them.", "The remaining notes are on the crystal's structure and ground state.", "Another structure of this formula, a measured one (COD 1530411) in space group P2_1/c too but with its atoms arranged differently, lies 10 meV per atom above the crystal.", "The gap depends on the magnetic order: on the k-points of the final runs in r²SCAN+U, an order with opposed spins at +1.2 meV per V has a gap about 0.4 eV wider than the given order's."]}, "run_times": {"this_property": ["The learned potential PET-OMat, relaxations of a supercell with a vacancy (95 atoms, 4 defect positions): 1.7 min on 16 vCPUs (Intel Xeon).", "r²SCAN+U relaxation in a fixed cell, 7 runs (6 k-points, spin-polarised): from 1.9 min (95 atoms, 7 steps) to 7.4 min (95 atoms, 9 steps) on 16 vCPUs, summing to 28 min.", "r²SCAN+U single point (24 atoms, 24 k-points, spin-polarised): 27 s on 4 vCPUs (Intel Xeon).", "r²SCAN+U single point, 2 runs (spin-polarised): 22 s (24 atoms, 72 k-points) and 4.6 min (95 atoms, 18 k-points) on 16 vCPUs (Intel Xeon).", "Together these used 9.3 vCPU-hours.", "Its runs, timed or not, include those on the perfect crystal, but not any shared ones behind its element's energy."]}}